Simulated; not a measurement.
{"conductor": "Al3Ir (space group P6_3/mmc)", "space_group": "P6_3/mmc (194)", "shape": "a free-standing (0001) film with both faces ending in Al that, as cut, lies 1.32 Å above the next layer, of Al and Ir", "atoms_in_the_bare_cut's_repeat": "Al6Ir2", "nominal_thickness_nm_at_r²SCAN's_lattice": 0.77, "series": ["The (0001) films of Al3Ir (space group P6_3/mmc) with both faces ending in Al that, as cut, lies 1.32 Å above the next layer, of Al and Ir", "Conductors' bare films of about 0.7 nm in thickness"], "about": "The ballistic conductance counts the channels that are open along the current, with the atoms at rest. It's the most that this perfect periodic structure could pass, with ideal contacts, and isn't a resistivity: a real line conducts far less once it's longer than a mean free path, and roughness can scatter its surface's states most.", "method": "Plane-wave PAW DFT in VASP, in r²SCAN, PBEsol, RPBE and PBEsol+SOC, at 450 eV, with the datasets Al and Ir, about 15 Å of vacuum and no dipole correction. The structure is r²SCAN's, and in PBEsol and RPBE it's scaled evenly to that method's own bulk volume, without being relaxed again. PBEsol+SOC adds spin–orbit coupling to PBEsol's converged potential from a run with no spin, without further self-consistency. The self-consistent run, which gives the work function, has a Gaussian smearing of 0.06 eV, and k-points that span 60 Å or more. In its fixed potential we took the bands and their slopes at 472 k-points in r²SCAN, on a mesh that is 3 times as fine near the Fermi level. Our own script then continued each level linearly across its cell of that mesh, found the chemical potential at 300 K, and averaged the number of open channels over the electrons' energies. The bulk's values are calculated likewise, along the same direction. The nominal thickness is that of a layer that holds the conductor's atoms at the bulk's mean volume for an atom. The excess energy is at 0 K, over as much of the bulk crystal as its atoms make. 1 fΩ m² is 10⁻¹⁵ Ω m², and one quantum is 77.5 µS.", "structure_found_by": "It's a flat cut through the crystal. It keeps r²SCAN's bulk lattice along its plane, in the shortest repeat. PBEsol relaxed all its atoms, both as cut and from a shaken start with no symmetry. The shaken one ended no lower, to within 5 meV, so r²SCAN then relaxed the other. Longer repeats and other packings weren't searched, so it needn't be the lowest form, and a real film might reconstruct or break up. r²SCAN's relaxation has 0.1 eV of smearing, and k-points that span 40 Å or more. With those it also tried a start with parallel moments and one with mixed signs. No moment of 0.1 μB stayed that lowers the cell by 3 meV. r²SCAN's final run at that structure had no spin and a conductance along [11-20] of 0.655 per fΩ m². Another start ended 87 meV lower, with a largest moment of 0.09 μB and a conductance along [11-20] of 0.537 per fΩ m². We then relaxed it once more, from that other start, with the final run's settings, and with each stage taking the last one's density. It then lay 95 meV below the first of those two states. The results are all at this last structure, where the other methods start from its moments, and take a start from larger ones only if it ends over 3 meV lower. Another magnetic order may be lower still.", "tests": "Our sums gave free electrons' exact conductance within 1% in one, two and three dimensions, but they can miscount at a node or a small gap, usually upwards, unless the mesh there is very fine. Several metals' bulk conductances are within about 1% of those that a second code, our DFT code, gave by another method, and CoSi's and CuAl2's within 3%. A finer mesh moved most tested bulks' by at most about 1%. In seven films, of Cu, Ru, Mo, NiAl, MoP, CoSi and NbAs, a cutoff of 600 eV, 5 Å more vacuum, denser k-points or a finer mesh for the bands moved r²SCAN's conductance by at most 1.1%, its excess energy by 0.4% and its work function by 0.03 eV (0.7%). ", "lab_check": "The conductance hasn't been checked against measurements. The work functions missed our check, on 24 clean faces of ten elements, in films of 1.5 nm or more, against Derry, Kern and Worth's recommended values (as arXiv:1902.07811 quotes them). On average r²SCAN's were 0.28 eV (5.9%) off, PBEsol's 0.20 eV (4.2%) and RPBE's 0.41 eV (8.7%), mostly too low, where our mark was 5%. Their changes between faces were 38 to 43% off, against a mark of 35%, though about 89% had the right sign.", "doubts": ["Some of these results are doubtful; see the notes after them."], "results": {"r²SCAN": {"ballistic_conductance_along": {"[11-20]": {"in_quanta_of_2e2_over_h_per_nm_of_width": 5.51, "per_area_of_the_cross_section_per_fOhm_m2": 0.552, "the_bulk's_per_fOhm_m2": 0.235, "over_the_bulk's": 2.35, "quanta_with_the_chemical_potential_shifted_by_eV": {"-0.2": 5.68, "-0.1": 5.84, "+0.1": 5.14, "+0.2": 4.73}, "percent_in_the_up_spin": 50, "conductivity_over_the_bulk's_if_all_states_had_one_lifetime": 2.68}, "[1-100]": {"in_quanta_of_2e2_over_h_per_nm_of_width": 5.57, "per_area_of_the_cross_section_per_fOhm_m2": 0.558, "the_bulk's_per_fOhm_m2": 0.234, "over_the_bulk's": 2.38, "quanta_with_the_chemical_potential_shifted_by_eV": {"-0.2": 5.57, "-0.1": 5.86, "+0.1": 5.22, "+0.2": 4.82}, "percent_in_the_up_spin": 50, "conductivity_over_the_bulk's_if_all_states_had_one_lifetime": 2.68}}, "density_of_states_at_the_chemical_potential_per_eV_and_atom_of_the_conductor": 0.303, "the_bulk's_density_of_states": 0.224, "work_function_eV": 3.76, "excess_energy_eV_per_atom": 0.371, "excess_energy_per_nominal_surface_J_m2": 1.5, "moments_in_the_atoms'_spheres_muB": {"least": -0.1, "most": 0.1, "sum": 0.0}}, "PBEsol": {"lengths_scaled_by": 0.9998, "ballistic_conductance_along": {"[11-20]": {"in_quanta_of_2e2_over_h_per_nm_of_width": 5.48, "per_area_of_the_cross_section_per_fOhm_m2": 0.549, "the_bulk's_per_fOhm_m2": 0.268, "over_the_bulk's": 2.05, "quanta_with_the_chemical_potential_shifted_by_eV": {"-0.2": 5.02, "-0.1": 5.79, "+0.1": 5.09, "+0.2": 4.84}, "percent_in_the_up_spin": 50, "conductivity_over_the_bulk's_if_all_states_had_one_lifetime": 2.16}, "[1-100]": {"in_quanta_of_2e2_over_h_per_nm_of_width": 5.54, "per_area_of_the_cross_section_per_fOhm_m2": 0.555, "the_bulk's_per_fOhm_m2": 0.264, "over_the_bulk's": 2.1, "quanta_with_the_chemical_potential_shifted_by_eV": {"-0.2": 4.88, "-0.1": 5.8, "+0.1": 5.18, "+0.2": 4.92}, "percent_in_the_up_spin": 50, "conductivity_over_the_bulk's_if_all_states_had_one_lifetime": 2.16}}, "density_of_states_at_the_chemical_potential_per_eV_and_atom_of_the_conductor": 0.346, "the_bulk's_density_of_states": 0.249, "work_function_eV": 3.65, "excess_energy_eV_per_atom": 0.393, "excess_energy_per_nominal_surface_J_m2": 1.59, "moments_in_the_atoms'_spheres_muB": {"least": -0.09, "most": 0.09, "sum": 0.0}}, "RPBE": {"lengths_scaled_by": 1.0118, "ballistic_conductance_along": {"[11-20]": {"in_quanta_of_2e2_over_h_per_nm_of_width": 5.46, "per_area_of_the_cross_section_per_fOhm_m2": 0.541, "the_bulk's_per_fOhm_m2": 0.259, "over_the_bulk's": 2.09, "quanta_with_the_chemical_potential_shifted_by_eV": {"-0.2": 5.23, "-0.1": 5.8, "+0.1": 5.06, "+0.2": 4.64}, "percent_in_the_up_spin": 50, "conductivity_over_the_bulk's_if_all_states_had_one_lifetime": 2.24}, "[1-100]": {"in_quanta_of_2e2_over_h_per_nm_of_width": 5.52, "per_area_of_the_cross_section_per_fOhm_m2": 0.546, "the_bulk's_per_fOhm_m2": 0.255, "over_the_bulk's": 2.14, "quanta_with_the_chemical_potential_shifted_by_eV": {"-0.2": 5.09, "-0.1": 5.8, "+0.1": 5.14, "+0.2": 4.72}, "percent_in_the_up_spin": 50, "conductivity_over_the_bulk's_if_all_states_had_one_lifetime": 2.24}}, "density_of_states_at_the_chemical_potential_per_eV_and_atom_of_the_conductor": 0.344, "the_bulk's_density_of_states": 0.251, "work_function_eV": 3.63, "excess_energy_eV_per_atom": 0.325, "excess_energy_per_nominal_surface_J_m2": 1.29, "moments_in_the_atoms'_spheres_muB": {"least": -0.1, "most": 0.1, "sum": 0.0}}, "PBEsol+SOC": {"lengths_scaled_by": 0.9998, "ballistic_conductance_along": {"[11-20]": {"in_quanta_of_2e2_over_h_per_nm_of_width": 6.47, "per_area_of_the_cross_section_per_fOhm_m2": 0.648, "the_bulk's_per_fOhm_m2": 0.267, "over_the_bulk's": 2.43, "quanta_with_the_chemical_potential_shifted_by_eV": {"-0.2": 3.71, "-0.1": 4.65, "+0.1": 7.19, "+0.2": 6.53}, "conductivity_over_the_bulk's_if_all_states_had_one_lifetime": 2.04}, "[1-100]": {"in_quanta_of_2e2_over_h_per_nm_of_width": 6.47, "per_area_of_the_cross_section_per_fOhm_m2": 0.648, "the_bulk's_per_fOhm_m2": 0.261, "over_the_bulk's": 2.48, "quanta_with_the_chemical_potential_shifted_by_eV": {"-0.2": 3.61, "-0.1": 4.5, "+0.1": 7.41, "+0.2": 6.81}, "conductivity_over_the_bulk's_if_all_states_had_one_lifetime": 2.04}}, "density_of_states_at_the_chemical_potential_per_eV_and_atom_of_the_conductor": 0.851, "the_bulk's_density_of_states": 0.254}}, "agreement_on_the_conductance_per_area": {"[11-20]": {"range_across_methods_as_percent_of_their_mean": 19, "it_is": "above the bulk's in every method"}, "[1-100]": {"range_across_methods_as_percent_of_their_mean": 18, "it_is": "above the bulk's in every method"}}, "inside_the_film": {"about": "In r²SCAN. The shares of the conductance along [11-20] weigh each state by its projections on the atoms' spheres, which favour d orbitals.", "layers": 6, "spacings_of_the_top_layers_in_the_bulk_and_here_A": [[1.316, 1.154], [1.316, 1.415], [1.237, 1.18]], "percent_of_the_conductance_by_layer_from_the_top": [["Al", 8.7], ["AlIr", 37.5], ["Al", 3.7], ["Al", 3.7], ["AlIr", 37.5], ["Al", 8.7]]}, "structure_in_r²SCAN": {"repeat_A": [[4.2693, 0.0, 0.0], [2.1347, 3.6973, 0.0]], "currents'_directions": {"[11-20]": [1.0, 0.0, 0.0], "[1-100]": [0.0, -1.0, 0.0]}, "atoms_A": [["Al", 6.404, 1.232, 7.591], ["Ir", 2.135, -1.232, 8.847], ["Al", 4.269, 0.0, 8.644], ["Al", 6.404, 1.232, 10.16], ["Al", 2.135, -1.232, 11.34], ["Ir", 6.404, 1.232, 12.653], ["Al", 4.269, 0.0, 12.856], ["Al", 2.135, -1.232, 13.909]], "their_moments_muB": [-0.1, -0.1, 0.0, 0.0, 0.0, 0.1, 0.0, 0.1]}, "notes_on_the_results": {"doubts": ["It has moments in r²SCAN, unlike the bulk in these runs. r²SCAN tends to overestimate a metal's moments, so they may be too large or spurious.", "In r²SCAN two starts ended in different states of the spins, and this is the lowest that we found.", "PBEsol's state has some spin, which PBEsol+SOC leaves out, so their difference needn't have the size, or even the sign, of spin–orbit coupling's own effect."]}, "run_times": ["r²SCAN relaxation of a bulk crystal, in VASP, 2 runs (8 atoms): 83 to 162 s each on 16 vCPUs (AMD EPYC, Intel Xeon).", "r²SCAN bands of a bulk crystal, in VASP (8 atoms): 291 s on 32 vCPUs (AMD EPYC).", "PBEsol relaxation of a bulk crystal, in VASP, 2 runs (8 atoms): 23 to 60 s each on 16 vCPUs (AMD EPYC, Intel Xeon).", "PBEsol bands of a bulk crystal, in VASP (8 atoms): 120 s on 32 vCPUs (Intel Xeon).", "RPBE relaxation of a bulk crystal, in VASP, 2 runs (8 atoms): 17 to 88 s each on 16 vCPUs (AMD EPYC).", "RPBE bands of a bulk crystal, in VASP (8 atoms): 118 s on 32 vCPUs (AMD EPYC).", "PBEsol bands with spin–orbit coupling of a bulk crystal, in VASP (8 atoms): 582 s on 32 vCPUs (Intel Xeon).", "PBEsol relaxation of a film, in VASP, 2 runs (8 atoms): 68 to 276 s each on 16 vCPUs (AMD EPYC).", "r²SCAN relaxation of a film, in VASP (8 atoms): 197 s on 16 vCPUs (Intel Xeon).", "r²SCAN single point of a film, in VASP, 4 runs (8 atoms): 171 to 466 s each on 16 vCPUs (AMD EPYC, Intel Xeon).", "r²SCAN bands of a film, in VASP, 2 runs (8 atoms): 1,178 to 2,260 s each on 16 vCPUs (AMD EPYC, Intel Xeon).", "r²SCAN single point of a bulk crystal, in VASP (8 atoms): 110 s on 16 vCPUs (Intel Xeon).", "PBEsol bands of a film, in VASP, 2 runs (8 atoms): 609 to 916 s each on 16 vCPUs (AMD EPYC, Intel Xeon).", "PBEsol single point of a bulk crystal, in VASP (8 atoms): 40 s on 16 vCPUs (Intel Xeon).", "RPBE bands of a film, in VASP, 2 runs (8 atoms): 501 to 995 s each on 16 vCPUs (AMD EPYC).", "RPBE single point of a bulk crystal, in VASP (8 atoms): 42 s on 16 vCPUs (AMD EPYC).", "PBEsol bands with spin–orbit coupling of a film, in VASP, 2 runs (8 atoms): 1,884 to 2,692 s each on 16 vCPUs (AMD EPYC, Intel Xeon).", "r²SCAN relaxation and then bands of a film, in VASP (8 atoms): 3,239 s on 16 vCPUs (Intel Xeon).", "PBEsol single point of a film, in VASP (8 atoms): 157 s on 16 vCPUs (Intel Xeon).", "RPBE single point of a film, in VASP (8 atoms): 95 s on 16 vCPUs (AMD EPYC)."]}